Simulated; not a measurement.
{"formula": "CuAlSe2", "space_group": "P-4m2", "property": "one free layer's structure and bands, and the energy to peel it off the crystal", "method": {"name": "r²SCAN+rVV10, with HSE06 for the gap that is marked so", "program": "dft", "known_error": "In our tests its exfoliation energies lay within the wide scatter of measurements for three crystals and 35% under the one measurement for a fourth, the gaps of 11 monolayers were on average a fifth narrower than tunnelling spectra give on a substrate (which itself narrows them), and the ionisation energies of three dichalcogenides were within 0.15 eV of the usual values on a substrate, so that with the narrow gaps their affinities came out 0.4 to 0.6 eV too large, while wide-gap BN's ionisation energy was 1.5 eV too small. Those tests were all without HSE06."}, "notes": ["The layer's values leave out spin–orbit coupling.", "The shortest contact between the crystal's layers is Se–Se.", "The layer was relaxed with about 14 Å of vacuum between its images, keeping its symmetry, and wasn't tested for distortions or unstable vibrations. Its cell is converged to about 0.3% by its stress, with any steps made between relaxations in fixed cells.", "The space group and the ground state are the bulk crystal's, as are the sizes of the errors in the later notes, though their warnings about the method hold for the layer too.", "The remaining notes are on the crystal's structure and ground state.", "r²SCAN+rVV10 puts Cu's and Ag's filled d levels too high, so such a compound's gap is typically 0.6 to 1.1 eV too narrow, and can close."], "caution": "Some of these results are doubtful; see the notes after them.", "structure": {"free_layer": {"layer_group_in_its_standard_setting": "p-4m2", "cell": {"a": 3.851, "b": 3.851, "gamma": 90.0}, "columns": ["element", "x", "y", "height_Å"], "atoms": [["Cu", 0.0, 0.0, 0.0], ["Al", 0.5, 0.5, 0.0], ["Se", 0.5, 0.0, -1.526], ["Se", 0.0, 0.5, 1.526]], "relaxed_in": "r²SCAN+rVV10"}, "bulk_crystal": {"cell": {"a": 3.868, "c": 5.691}, "sites": [["Cu", "1a", 0, 0, 0], ["Al", "1b", 0.5, 0.5, 0], ["Se", "2g", 0, 0.5, 0.2667]], "relaxed_in": "r²SCAN+rVV10", "starting_structure": "a calculated one from the Alexandria database"}}, "values": {"exfoliation_energy_meV_per_Å2": 17.9, "exfoliation_energy_meV_per_atom": 67, "layer_band_gap_eV": 2.16, "layer_gap_is_direct": true, "layer_valence_top_at": "Γ", "layer_conduction_bottom_at": "Γ", "layer_band_gap_hse06_eV": 2.79, "layer_ionisation_energy_eV": 5.3, "layer_electron_affinity_eV": 3.14, "layer_magnetic_order": "none", "layer_thickness_between_outermost_nuclei_Å": 3.05, "layer_strain_when_freed_percent": -0.4, "layer_spacing_in_the_crystal_Å": 5.69, "shortest_contact_between_layers_Å": 3.81}, "ground_state": {"method": "r²SCAN+rVV10", "program": "dft", "energy_above_hull_meV_per_atom": 100, "magnetic_order": "none"}, "notes_on_the_results": {"notes": ["Where the edges lie is less sure than the gap, since other valleys may come close.", "In HSE06, by the DFT code, at the same positions and without spin–orbit coupling, the layer's gap is 2.79 eV, direct or nearly so. The crystal's gap in HSE06 is 2.14 eV.", "The remaining notes are on the crystal's structure and ground state.", "The crystal lies 100 meV per atom above another structure of this formula, a measured one (COD 1542202) in space group I-42d."]}, "run_times": {"this_property": ["r²SCAN+rVV10 single point, 4 runs (4 atoms): from 7 s to 10 s (both of those: 180 k-points) on 4 vCPUs (AMD EPYC), summing to 32 s.", "r²SCAN+rVV10 relaxation in a fixed cell, 3 runs (4 atoms, 36 k-points, cell with vacuum): from 9 s (4 steps) to 11 s (3 steps) on 4 vCPUs (AMD EPYC), summing to 30 s.", "r²SCAN+rVV10 single point with band energies, 2 runs (4 atoms, 36 k-points, cell with vacuum): 7 s (bands at 6 k-points) and 14 s (bands at 40 k-points) on 4 vCPUs (AMD EPYC).", "HSE06 single point with band energies (4 atoms, 36 k-points, bands at 1 k-point): 13 s on 16 vCPUs (AMD EPYC).", "HSE06 single point (4 atoms, 108 k-points): 7 s on 16 vCPUs (AMD EPYC).", "Together these used 11 vCPU-minutes."]}}